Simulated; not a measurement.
{"formula": "Na5Al3F14", "space_group": "P4/mnc", "property": "relaxed structure and ground state", "method": {"name": "r²SCAN+rVV10", "program": "dft", "in_general": "The crystal is relaxed with density functional theory in a plane-wave PAW code, using r²SCAN+rVV10, with spin. That is r²SCAN, a meta-GGA functional, with the nonlocal rVV10 term for dispersion forces. DFT starts from a learned potential's guess (PET-MAD or PET-OMat) where that lies near the starting structure, and from the starting structure too where the guess goes far. A few collinear magnetic orders are tried wherever a moment survives, and the relaxation keeps the starting symmetry unless such an order lowers it. All this is at 0 K, for perfectly ordered crystals, without zero-point energy, spin–orbit coupling or a Hubbard U."}, "structure": {"cell": {"a": 6.909, "c": 10.318}, "sites": [["Na", "2a", 0, 0, 0], ["Na", "8g", 0.2179, 0.7179, 0.25], ["Al", "2b", 0, 0, 0.5], ["Al", "4c", 0, 0.5, 0], ["F", "4e", 0, 0, 0.3263], ["F", "8h", 0.2522, 0.5774, 0], ["F", "16i", 0.0437, 0.3193, 0.1212]], "relaxed_in": "r²SCAN+rVV10", "starting_structure": "a measured one from the Crystallography Open Database", "before_relaxation": {"space_group": "P4/mnc", "cell": {"a": 7.014, "c": 10.402}, "sites": [["Na", "2a", 0, 0, 0], ["Na", "8g", 0.2232, 0.7232, 0.25], ["Al", "2b", 0, 0, 0.5], ["Al", "4c", 0, 0.5, 0], ["F", "4e", 0, 0, 0.3289], ["F", "8h", 0.2523, 0.5642, 0], ["F", "16i", 0.0364, 0.3206, 0.1198]]}}, "values": {"volume_Å3_per_atom": 11.19, "density_g_per_cm3": 3.11, "formation_energy_eV_per_atom": -3.553, "cohesive_energy_eV_per_atom": 4.89, "band_gap_eV": 7.82, "least_direct_gap_eV": 7.85, "magnetic_order": "none"}, "measured": ["Measured at an unlisted temperature: a = 7.014 Å and c = 10.402 Å (Jacoboni et al., Journal of Solid State Chemistry, 1981; COD 9012139). The relaxed volume is 3.8% smaller. In the measured cell, the relaxed fractional coordinates put every atom within 0.10 Å of its measured place."], "notes_on_the_results": {"notes": ["Relaxed Na₅Al₃F₁₄: space group P4/mnc, 44 atoms in the primitive cell, 11.19 Å³ per atom, 3.11 g/cm³", "Neighbours: Na1 has 8 F at 2.55 Å [distorted NaF₈ cube]. Na2 has 8 F (4 at 2.23 to 2.26 and 4 at 2.59 to 2.77 Å) [2 more F at 3.29 Å]. Al1 and Al2 have 6 F at 1.79 to 1.82 Å [AlF₆ octahedron]. F1 has 1 Al at 1.79 Å and 4 Na at 2.59 Å. F2 has 2 Al at 1.79 and 1.82 Å (146° apart) and 2 Na at 2.77 Å. F3 has 1 Al at 1.79 Å and 3 Na (1 at 2.23, 1 at 2.26 and 1 at 2.55 Å). The shortest Na–Al distance is 3.34 Å, Al–Al 3.45 Å and Na–Na 3.48 Å.", "Formation energy: −3.553 eV per atom, from bcc Na (space group Im-3m), fcc Al (space group Fm-3m) and F₂ molecules.", "Cohesive energy: 4.89 eV per atom, from free atoms. The elements' own are Na 1.13, Al 3.74, F 0.89.", "Magnetism: no moments survive from a start with parallel spins.", "Band gap (r²SCAN+rVV10): 7.82 eV, indirect, from M to Γ. The least direct gap is 7.85 eV, at Γ."]}, "run_times": {"this_calculation": ["The learned potential PET-MAD, first guess at the structure, which DFT may not use (44 atoms): 10 s on 4 vCPUs (Intel Xeon).", "r²SCAN+rVV10 single point, 2 runs (44 atoms): 12 s (96 k-points) and 23 s (36 k-points, spin-polarised) on 16 vCPUs (Intel Xeon).", "r²SCAN+rVV10 relaxation (44 atoms, 36 k-points, 6 steps): 25 s on 16 vCPUs (Intel Xeon).", "r²SCAN+rVV10 single point with band energies, 2 runs (44 atoms, 36 k-points): 17 s (bands at 15 k-points) and 18 s (bands at 34 k-points) on 16 vCPUs (Intel Xeon).", "Together these used 26 vCPU-minutes."]}}